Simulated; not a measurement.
{"formula": "CaCr2As2", "space_group": "I4/mmm", "property": "optical response and colour of a metal", "method": {"name": "r²SCAN", "program": "dft", "known_error": "In our tests on 21 metals, its reflectance near 633 nm missed the measured one by 4 percentage points in the median, but by 19 to 28 in copper, TiN and AuAl₂, and in an earlier test by 38 in VN."}, "notes": ["The spectrum is that of independent particles, without local fields or spin–orbit coupling. The free electrons' damping isn't calculated, but taken as 0.1 eV. The transitions between bands are smeared by 0.1 eV, and their lifetimes, which would smooth peaks and dips, are left out.", "A reflectance is a flat surface's at normal incidence, and the colour is that of its mirror reflection in daylight. They and ε are means over polarisations. The film is free-standing and has that mean ε, and the sunlight is AM1.5G. The sphere is far smaller than the wavelength, and a value for a range is a mean over photon energy. The dip is the lowest clear local minimum from 390 to 750 nm, and its place is only rough.", "These are the figures of the magnetic order that is given, and can change much with that order. The plasma energy and colour can be far off if the moments are false.", "The lowest plasmon is taken as the first energy at which ε₁ rises through zero with an ε₂ under 2, or under 5 if that zero is sharp. The strongest peak of energy loss can lie far higher. Over 8 eV ε₁ often grazes zero, so the plasmon can be many eV wide, and another zero could have counted. Its energy hasn't been tested against measurement.", "The remaining notes are on the crystal's structure and ground state.", "r²SCAN puts the magnetic metals Cr, Fe and Co too low in energy beside many of their compounds, so one that has been made can seem unstable, most of all where that element is among its competing phases.", "r²SCAN can give a metal moments that are too large, or that the real one lacks, and can choose the wrong order.", "r²SCAN's large moments on Cr made several metals' volumes over 5% too large in our tests."], "values": {"unscreened_plasma_energy_of_free_electrons_eV": 3.3, "least_unscreened_plasma_energy_over_polarisations_eV": 2.37, "polarisation_of_plasmon_and_onset": "across c", "lowest_plasmon_eV": 16.69, "interband_onset_eV": null, "reflectance_percent": {"450 nm": 37, "550 nm": 33, "633 nm": 35, "650 nm": 36}, "permittivity_at_633_nm": {"ε1": 4.6, "ε2": 9.7}, "dip_in_reflectance": {"wavelength_nm": 540, "reflectance_percent": 33}, "interband_ε2": {"0.5 eV": 26, "0.75 eV": 20, "1 eV": 14, "1.25 eV": 11, "1.5 eV": 11, "2 eV": 9.6, "3 eV": 11, "5 eV": 11}, "colour_CIELAB": {"L*": 65, "a*": 4, "b*": -4, "C*": 5}, "sunlight_absorbed_by_an_opaque_piece_percent": 57, "daylight_through_a_10_nm_film_percent": 43, "width_of_hyperbolic_range_eV": 0.0, "absorption_of_a_small_sphere_in_water_um2_per_um3": {"400 to 700 nm": 15, "700 to 1350 nm": 10}, "mean_interband_ε2_from_800_to_2500_nm": 16}, "structure": {"cell": {"a": 4.016, "c": 12.034}, "sites": [["Ca", "2a", 0, 0, 0], ["Cr", "4d", 0, 0.5, 0.25], ["As", "4e", 0, 0, 0.3748]], "relaxed_in": "r²SCAN", "starting_structure": "a calculated one from the Open Quantum Materials Database"}, "ground_state": {"method": "r²SCAN", "program": "dft", "energy_above_hull_meV_per_atom": 36, "magnetic_order": "antiferromagnetic"}, "notes_on_the_results": {"notes": ["The free electrons' plasma energy is 3.30 eV (3.7 across c and 2.4 along c). The plasmon is given for light polarised across c, where the crystal conducts best. That polarisation's ε₁ first rises through zero at 1.25 eV, but with an ε₂ of 9.3 that is too damped to count as a plasmon. The lowest zero that is sharp, or has little loss, is the plasmon at 16.69 eV.", "Up to 8 eV, the mean ε₂ of the transitions between bands has local peaks of 11 at 3.2 eV and 11 at 5.0 eV. For light polarised across c, the ε₂ of the transitions between bands is already over 1 at 0.3 eV, the lowest energy that is looked at, so no onset is given. A clear window, in which it stays under 1 just above the plasmon, is looked for only where the plasmon lies under 5 eV.", "At 633 nm, by axis, ε is 2.8 + 7.3i across c and 8.3 + 14i along c. Depending on the polarisation, it reflects 31% across c and 43% along c, a contrast of 11 points by the unrounded values.", "Between 0.5 and 5 eV, a small sphere of it in water absorbs with its most prominent peak at 4.21 eV, where its cross-section for each volume is 41 μm² per μm³ and ε is 0.01 + 6.8i for the polarisation that absorbs most. The sphere's plasmon needs ε₁ near −3.5 and a small ε₂.", "From 5.27 eV to 6.14 eV, ε₁ is negative for one polarisation and positive for another, and that is the widest of several such stretches. But to count as hyperbolic it has to be larger in size than ε₂ in both, and no such range is 0.05 eV wide. Within that stretch it comes nearest at 5.76 eV, where ε is 1.4 + 7.8i across c and −1.1 + 6.7i along c."]}, "run_times": {"this_property": ["r²SCAN single point with independent-particle optics (10 atoms, 432 k-points, 157 bands, k·p interpolation between the k-points, spin-polarised): 4.3 min on 4 vCPUs (Intel Xeon)."]}}